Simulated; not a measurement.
{"formula": "BaMg2Ga2N4", "space_group": "Cm", "property": "lattice thermal conductivity", "of": {"temperature_K": 600}, "method": {"name": "the phonons' Boltzmann equation with three-phonon, four-phonon and isotope scattering, and wave-like tunnelling between branches, on forces from r²SCAN", "program": "The DFT code, phono3py 4.13 and FourPhonon 1.3, with our own scripts for the force constants", "known_error": "In our test of r²SCAN near 300 K on 44 crystals that are bonded in three dimensions, it lay typically 13% above single crystals' measured values and 50% above polycrystals', and one in ten was off by a factor of 2."}, "notes": ["The crystal is taken as perfectly ordered, and any mixing of its elements on one kind of site, as in a solid solution, would usually lower the conductivity, and greatly if their masses differ widely.", "The conductivity is a mean over directions, for the perfect lattice as it is at 0 K, whether or not that survives to this temperature.", "The force constants were fitted to the forces in 158 randomly displaced supercells, with Born charges found by perturbation theory with r²SCAN.", "The strongest bonds set the cubic forces' share, which says little of a loosely held atom.", "The carriers' medians are weighted by the heat that each mode carries, and that of the free path needn't be the product of the other two. These medians follow whichever modes still carry the heat, so more scattering can raise them.", "Branches are counted from the lowest at each wavevector.", "The phonons' mesh has 1,050 wavevectors, and a listed mode's share of the heat is that of all its equivalent wavevectors together. The modes nearest Γ also stand for the longer waves that the mesh misses, so their shares, and those of the lowest frequencies, depend on the mesh.", "Tunnelling between branches is in the conductivity, and is left out of the shares of the heat and of the medians.", "An element's sites are numbered in the order in which the structure lists them.", "Wavevectors q are in the reciprocal axes of the conventional cell.", "The remaining notes are on the crystal's structure and ground state.", "The gap in r²SCAN is typically 20 to 30% too narrow, by our tests."], "values": {"conductivity_W_per_m_K": 4.0, "conductivity_by_axis_W_per_m_K": {"a": 3.6, "b": 5.5, "c": 3.2}, "principal_conductivities_W_per_m_K": [2.9, 3.6, 5.5], "isotopically_pure_conductivity_W_per_m_K": 4.0, "conductivity_in_100_nm_grains_W_per_m_K": 2.8, "conductivity_by_axis_within_one_100_nm_grain_W_per_m_K": {"a": 2.2, "b": 4.2, "c": 2.1}, "frequency_below_which_heat_is_carried_in_100_nm_grains_cm-1": {"50%": 84, "90%": 303}, "percent_of_heat_by_the_lowest_three_branches_in_100_nm_grains": 58, "lattice_thermal_diffusivity_mm2_per_s": 1.4, "isochoric_heat_capacity_MJ_per_m3_K": 2.88, "heat_carriers": {"median_free_path_nm": 35, "median_speed_km_per_s": 3.3, "median_lifetime_ps": 9.0, "percent_of_heat_capacity_that_carries_half_the_heat": 0.39}, "frequency_below_which_heat_is_carried_cm-1": {"50%": 59, "90%": 274}, "percent_of_heat_by_frequency_cm-1": {"0 to 50": 40, "50 to 100": 30, "100 to 150": 10, "150 to 200": 7, "200 to 250": 2, "250 to 300": 4, "300 to 350": 3, "over 350": 4}, "percent_of_heat_by_branch": {"1": 26, "2": 23, "3": 22, "4": 3, "5": 4, "6": 4, "7 to 27": 18}, "modes_that_carry_the_most_heat": [{"branch": 1, "at": "q = (1/5, 0, −2/35)", "equivalent_wavevectors": 2, "frequency_cm-1": 22, "speed_km_per_s": 3.7, "lifetime_ps": 110, "percent_of_heat": 4.5}, {"branch": 3, "at": "q = (0, 1/15, 0)", "equivalent_wavevectors": 2, "frequency_cm-1": 44, "speed_km_per_s": 6.4, "lifetime_ps": 27, "percent_of_heat": 3.6}, {"branch": 3, "at": "q = (1/5, 1/15, −2/35)", "equivalent_wavevectors": 4, "frequency_cm-1": 59, "speed_km_per_s": 5.9, "lifetime_ps": 15, "percent_of_heat": 2.7}, {"branch": 3, "at": "q = (1/5, 0, −2/35)", "equivalent_wavevectors": 2, "frequency_cm-1": 40, "speed_km_per_s": 6.4, "lifetime_ps": 21, "percent_of_heat": 2.5}, {"branch": 2, "at": "q = (0, 1/15, 0)", "equivalent_wavevectors": 2, "frequency_cm-1": 26, "speed_km_per_s": 3.9, "lifetime_ps": 49, "percent_of_heat": 2.4}, {"branch": 2, "at": "q = (1/5, 0, −2/35)", "equivalent_wavevectors": 2, "frequency_cm-1": 24, "speed_km_per_s": 3.8, "lifetime_ps": 56, "percent_of_heat": 2.3}, {"branch": 1, "at": "q = (0, 1/15, 0)", "equivalent_wavevectors": 2, "frequency_cm-1": 25, "speed_km_per_s": 3.8, "lifetime_ps": 47, "percent_of_heat": 2.2}, {"branch": 2, "at": "q = (1/5, 1/15, −2/35)", "equivalent_wavevectors": 4, "frequency_cm-1": 34, "speed_km_per_s": 3.6, "lifetime_ps": 29, "percent_of_heat": 2.0}], "heat_capacity_weighted_anharmonic_linewidth_percent_of_frequency": 3.0, "cubic_forces_at_classical_thermal_displacements_percent_of_harmonic": 23, "four_phonon_percent_of_heat_carrying_phonons_scattering": 8, "tunnelling_percent_of_conductivity": 8}, "structure": {"cell": {"a": 11.835, "b": 3.412, "c": 8.397, "beta": 134.81}, "sites": [["Ba", "2a", 0, 0, 0], ["Mg", "2a", 0.1766, 0, 0.5504], ["Mg", "2a", 0.636, 0, 0.8142], ["Ga", "2a", 0.3692, 0, 0.1799], ["Ga", "2a", 0.813, 0, 0.4547], ["N", "2a", 0.2498, 0, 0.8574], ["N", "2a", 0.3962, 0, 0.6272], ["N", "2a", 0.5958, 0, 0.3595], ["N", "2a", 0.7859, 0, 0.1969]], "relaxed_in": "r²SCAN", "starting_structure": "a calculated one, made by putting other elements into a structure from the Materials Project or the Crystallography Open Database and relaxing it with the learned potential PET-OMat"}, "ground_state": {"method": "r²SCAN", "program": "dft", "energy_above_hull_meV_per_atom": 0, "magnetic_order": "none"}, "notes_on_the_results": {"notes": ["The direction of the lowest principal value lies 3° from the normal to a and b.", "The conductivity would be 8% higher without four-phonon scattering, and 1% lower in the relaxation-time approximation.", "Our own correction for the longest sound waves, which phono3py's mesh samples poorly, gives 15% of the conductivity.", "The grains' walls are taken to scatter every phonon. The conductivity in grains includes 0.34 W/(m K) of tunnelling, which was calculated again with the walls' scattering added to the modes' widths. The values by axis within one grain include tunnelling.", "Tunnelling isn't calculated again for the mean values without four-phonon scattering and with one isotope of each element, but is held at 0.34 W/(m K).", "By the fitted force constants, the lowest optical mode at Γ is 90 cm⁻¹, moving the atoms mostly along b, with 64% of its kinetic energy on Ba and 23% on Ga (12% on Ga2 and 11% on Ga1); and the lowest mode of the waves that double the cell, at q = (0, 0, 1/2), is 65 cm⁻¹, moving the atoms mostly along b, with 94% of its kinetic energy on Ba. A mode can be low because its atoms are heavy, so these shares needn't show which atom is held most loosely.", "A separate calculation of its harmonic spectrum, by frozen waves, found no imaginary mode at its own wavevectors."]}, "run_times": {"this_property": ["Drawing of randomly displaced supercells: 2 s on 4 vCPUs (AMD EPYC).", "r²SCAN single point, 160 runs: from 7 s (27 atoms, 2×2×2 k-mesh) to 23 s (45 atoms, 2×2×2 k-mesh) on 4 vCPUs (AMD EPYC), summing to 37 min.", "r²SCAN single point, 2 runs (45 atoms, 12 k-points): 8 to 11 s each on 16 vCPUs (AMD EPYC).", "r²SCAN DFPT permittivity and Born charges with their ground state (9 atoms, 144 k-points, further k-points of its own for the field's response): 25 s on 16 vCPUs (AMD EPYC).", "phono3py and FourPhonon, phonon Boltzmann transport with three-phonon scattering and randomly sampled four-phonon processes, after a fit of force constants to given forces (9 atoms, 1,050 three-phonon q-points): 4.3 min on 16 vCPUs (AMD EPYC).", "Together these used 3.8 vCPU-hours."]}}